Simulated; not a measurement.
{"formula": "Ba4AgZn", "space_group": "P4/mmm", "property": "optical response and colour of a metal", "method": {"name": "r²SCAN+rVV10", "program": "dft", "known_error": "In our tests on 21 metals, its reflectance near 633 nm missed the measured one by 4 percentage points in the median, but by 19 to 28 in copper, TiN and AuAl₂, and in an earlier test by 38 in VN."}, "notes": ["The spectrum is that of independent particles, without local fields or spin–orbit coupling. The free electrons' damping isn't calculated, but taken as 0.1 eV. The transitions between bands are smeared by 0.1 eV, and their lifetimes, which would smooth peaks and dips, are left out.", "A reflectance is a flat surface's at normal incidence, and the colour is that of its mirror reflection in daylight. They and ε are means over polarisations. The film is free-standing and has that mean ε, and the sunlight is AM1.5G. The sphere is far smaller than the wavelength, and a value for a range is a mean over photon energy.", "These are the figures of the magnetic order that is given, and can change much with that order. The plasma energy and colour can be far off if the moments are false. Local fields would change ε most for light polarised perpendicular to its layers.", "The lowest plasmon is taken as the first energy at which ε₁ rises through zero with an ε₂ under 2, or under 5 if that zero is sharp. The strongest peak of energy loss can lie far higher."], "caution": "The crystal's structure or ground state is in some doubt; see the notes after the results.", "values": {"unscreened_plasma_energy_of_free_electrons_eV": 2.76, "least_unscreened_plasma_energy_over_polarisations_eV": 1.97, "polarisation_of_plasmon_and_onset": "across c", "lowest_plasmon_eV": 7.75, "interband_onset_eV": null, "reflectance_percent": {"450 nm": 44, "550 nm": 47, "633 nm": 53, "650 nm": 55}, "permittivity_at_633_nm": {"ε1": -4.3, "ε2": 8.5}, "interband_ε2": {"0.5 eV": 30, "0.75 eV": 27, "1 eV": 26, "1.25 eV": 23, "1.5 eV": 16, "2 eV": 8.2, "3 eV": 5.6, "5 eV": 3.2}, "plasmonic_quality_−ε1/ε2_at_633_nm": 0.51, "colour_CIELAB": {"L*": 75, "a*": 2, "b*": 6, "C*": 6}, "sunlight_absorbed_by_an_opaque_piece_percent": 45, "daylight_through_a_10_nm_film_percent": 47, "width_of_hyperbolic_range_eV": 0.0, "absorption_of_a_small_sphere_in_water_um2_per_um3": {"400 to 700 nm": 37, "700 to 1350 nm": 7.9}, "mean_interband_ε2_from_800_to_2500_nm": 24}, "structure": {"cell": {"a": 4.098, "c": 15.245}, "sites": [["Ba", "2g", 0, 0, 0.3747], ["Ba", "2h", 0.5, 0.5, 0.127], ["Ag", "1a", 0, 0, 0], ["Zn", "1d", 0.5, 0.5, 0.5]], "relaxed_in": "r²SCAN+rVV10", "starting_structure": "a calculated one from the Alexandria database"}, "ground_state": {"method": "r²SCAN+rVV10", "program": "dft", "energy_above_hull_meV_per_atom": 3, "magnetic_order": "ferromagnetic", "kind_of_order_is_decided_in_this_method": false}, "notes_on_the_results": {"notes": ["The free electrons' plasma energy is 2.76 eV (3.1 across c and 2.0 along c). The plasmon is given for light polarised across c, where the crystal conducts best. With the transitions between bands, the lowest plasmon lies at 7.75 eV, where that polarisation's ε₁ rises through zero and ε₂, with the free electrons' part, is 0.63. By axis, the lowest plasmons are: 7.75 eV across c and 6.80 eV (a zero at 0.60 eV is too damped) along c.", "For light polarised across c, the ε₂ of the transitions between bands is already over 1 at 0.3 eV, the lowest energy that is looked at, so no onset is given. A clear window, in which it stays under 1 just above the plasmon, is looked for only where the plasmon lies under 5 eV.", "At 633 nm, depending on the polarisation, it reflects 54% across c and 52% along c, a contrast of 2 points.", "The absorption of a small sphere of it in water has no strong, clear peak between 0.5 and 5 eV, but rises to 105 μm² per μm³ by 5 eV. The sphere's plasmon needs ε₁ near −3.5 and a small ε₂.", "From 0.60 eV to 1.25 eV, ε₁ is negative for one polarisation and positive for another, and that is the widest of several such stretches. But to count as hyperbolic it has to be larger in size than ε₂ in both, and no such range is 0.05 eV wide. Within that stretch it comes nearest at 1.09 eV, where ε is −5.3 + 27i across c and 5.0 + 25i along c.", "The remaining notes are on the crystal's structure and ground state.", "The magnetic order is undecided, since no order with opposed spins was tried. DFT often gives a metal weak moments that the real one lacks, so this one's may not be real."]}, "run_times": {"this_property": ["r²SCAN+rVV10 single point with independent-particle optics (6 atoms, 392 k-points, 87 empty bands, k·p interpolation between the k-points, spin-polarised): 9.3 min on 16 vCPUs (AMD EPYC)."]}}